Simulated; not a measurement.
{"formula": "MgO", "space_group": "Fm-3m", "property": "point defect", "of": {"defect": "B on Mg's site"}, "method": {"name": "r²SCAN supercell at one k-point, searched from several starting structures in PBEsol, relaxed in VASP, given its energies by single points in our DFT code, corrected for its size, and set against HSE06's band edges, with VASP's changes of energy in a larger supercell of 160 atoms", "program": "VASP 6.6.1 for the supercells' structures, with our DFT code for their energies, our DFT code for the band edges and the permittivity, and pydefect 0.10.1 for the correction", "known_error": "This sort of defect wasn't checked systematically, but donors' levels deeper than 0.1 eV were 0.4 eV from measured ones on average, and anion vacancies' 0.6 eV; formation energies were 0.5 eV off for Schottky and Frenkel pairs, nearly all in halides, and a like calculation of neutral oxygen vacancies was 0.8 eV off; those tests had no larger supercell. All those tests but the oxygen vacancies' had VASP's energies for the supercells, and not our DFT code's. The cells weren't relaxed again in our DFT code, which would usually change the energies only slightly. A capture's relaxation and emission peak are more sensitive to that."}, "notes": ["Charges from +1 to −1 were calculated, in a supercell of 78 atoms whose images lie 9.9 Å apart. There, at one mean-value k-point, away from Γ, VASP relaxed eleven defect structures with PBEsol, and then, with r²SCAN, the best at each charge that the defect held. A relaxation stops, often at its first step in the second functional, once it is predicted to gain under 4 meV more in the first or 8 meV in the second, and that gain is counted. One that runs out of steps may have up to 50 meV left. The size correction (after Kumagai and Oba) uses a static permittivity of 9.8.", "The remaining notes are on the crystal's structure and ground state.", "The gap in r²SCAN is typically 20 to 30% too narrow, by our tests."], "caution": "Some of these results are doubtful; see the notes after them.", "structure": {"cell": {"a": 4.204}, "sites": [["Mg", "4a", 0, 0, 0], ["O", "4b", 0.5, 0.5, 0.5]], "relaxed_in": "r²SCAN", "starting_structure": "a measured one from the Crystallography Open Database"}, "values": {"host_band_gap_eV": 6.54, "stable_charges": [1, 0, -1], "transition_levels": [{"charges": "+1/0", "above_valence_band_eV": 5.59, "below_conduction_band_eV": 0.95}, {"charges": "0/-1", "above_valence_band_eV": 6.3, "below_conduction_band_eV": 0.24}], "formation_energy_with_fermi_level_at_valence_band_top_eV": {"+1": -0.94, "0": 4.65, "-1": 10.95}, "formation_energy_with_fermi_level_in_mid_gap_eV": 2.33, "growth_for_these_energies": {"favours_the_defect": "most", "chemical_potentials_from_elements_at_0_K_eV": {"B": -0.12, "Mg": -1.4}, "in_equilibrium_with": ["solid B₆O from the Materials Project", "solid Mg₃(BO₃)₂ from the Materials Project"]}, "unpaired_electrons": {"+1": 0, "0": 1, "-1": 0}, "capture_of_a_carrier": {"charge_before": 0, "captures": "hole", "zero_phonon_line_eV": 5.59, "relaxation_energy_eV": 1.93, "mean_phonon_energy_meV": null, "huang_rhys_factor": null, "classical_barrier_to_nonradiative_capture_eV": null, "emission_peak_if_radiative_eV": 3.66, "emission_width_at_300_K_eV": 0.98}}, "ground_state": {"method": "r²SCAN", "program": "our DFT code", "energy_above_hull_meV_per_atom": 0, "magnetic_order": "none"}, "notes_on_the_results": {"notes": ["Aligned by the mean electrostatic potential, HSE06's valence-band top lies 0.84 eV below r²SCAN's, and its conduction-band bottom 0.04 eV above r²SCAN's, whose gap is 5.66 eV with the supercell's settings. Unless it is said below, a deep level stays put while those edges move, so its depth changes by that edge's shift.", "The formation energies and levels are from single points in our DFT code with r²SCAN, at the same k-point, on the structures that VASP relaxed: the perfect cell's and the defect's at charges of +1, 0 and −1. The elements' energies are our DFT code's too, as the chemical potentials are. The structures, the spins, the orbitals that decide which states count, the changes in the larger supercell and the relaxation that follows a capture are VASP's. So are r²SCAN's own gap and band edges above, and the energy by which the perfect crystal traps a carrier, which therefore compares only roughly with the energies here.", "With r²SCAN, VASP also relaxed the states that are stable or nearly so in a larger supercell, of 160 atoms whose images lie 12.6 Å apart, and corrected them likewise. That changed their energies by 0.00 eV at +1, +0.01 eV at 0 and −0.02 eV at −1. The results include those changes, while the structures, the relaxation that follows a capture and any other state's energy are the first cell's. Counting from the valence-band top, the first cell alone gave (+1/0) at 5.57 eV; (0/−1) at 6.34 eV.", "At a charge of +1, it has 3 O at 1.42 Å, where Mg had 6 O at 2.10 Å (of which 3 O are now 2.83 Å away), and lies 0.9 Å off the site. At a charge of 0, with one unpaired electron and 67% of the atoms' spin on one B, it has 3 O at 1.54 Å, where Mg had 6 O at 2.10 Å (of which 3 O are now 2.76 Å away), and lies 0.7 Å off the site. At a charge of −1, it has 1 O at 1.38 Å, where Mg had 6 O at 2.10 Å (of which 5 O are now 2.40 to 2.93 Å away), and lies 0.6 Å off the site.", "At a charge of 0 the defect can capture a hole from the valence-band top, which frees 5.59 eV. The atoms then move, and give 1.93 eV to phonons, so the emission peaks at 3.66 eV. Of that relaxation, 0.52 eV is the correction for the cell's size, mostly for the ions' polarisation beyond it. The motion and its forces are only those within the cell. By the forces that set off that motion, the phonons' mean energy is 82 meV, and so the Huang–Rhys factor is 24. That makes the band 0.94 eV wide at half its height in the cold, and 0.98 eV at 300 K. The two states' parabolas cross 1.7 eV up, which is the classical barrier to capture without light. Any error in HSE06's gap passes into these energies. The atoms' path between the two charges isn't known, so the phonons' energy, the Huang–Rhys factor and the barrier can't be trusted. The hole is taken from its band's edge, though by this method it first traps itself in this crystal, by 0.33 eV, which would lower the zero-phonon line by as much. In our tests in GaN, this method's emission peaks were 0.15 to 0.9 eV too low.", "O₂ is taken as no richer than at 1000 K and 1 bar, and all else is at 0 K. With the Fermi level less than 0.94 eV above the valence-band top its energy is below zero, so it would form until it had pushed the Fermi level back.", "Only the nearest neighbours are listed, so longer bonds may be left out. HSE06 often makes so wide a gap too narrow, by a few tenths of an eV or, in the widest, by over 2 eV, so levels may lie further from one edge or both than is given, and one just inside the true gap may be missed. The edges' error also passes into the formation energies of charged states, and of those with a shallow or localised carrier.", "The functionals r²SCAN, HSE06 and DD-RSH-CAM agree that this defect can turn positive (a donor level) or negative (an acceptor level), and that it is stable at a charge of +1, 0 and −1. A level counts here however deep it is, and needn't dope the crystal. Of the levels that can be compared, (0/−1) differs most: r²SCAN, HSE06 and DD-RSH-CAM put it 96%, 96% and 90% of the way up their gaps, and differ by 6% of the gap. These results aren't independent: each hybrid starts from r²SCAN's structures and spins and tries no other charge, and r²SCAN takes HSE06's band edges. The programs differ too, since r²SCAN's energies are our DFT code's and a hybrid's are VASP's, which can account for part of any disagreement. In r²SCAN, the two programs put this defect's levels up to 0.07 eV apart, or 1.1% of the gap.", "The remaining notes are on the crystal's structure and ground state.", "Learned potentials relaxed some other structures of this formula and put them higher, and DFT didn't calculate them, so one may still be lower."]}, "run_times": {"this_property": ["Our DFT code, r²SCAN single point, 5 runs: from 4 s (2 atoms, 8×8×8 k-mesh) to 42 s (78 atoms, 1 k-point, spin-polarised) on 4 vCPUs (Intel Xeon), summing to 1.9 min.", "Our DFT code, HSE06 single point (2 atoms, 7×7×7 k-mesh): 2 s on 16 vCPUs (Intel Xeon).", "Our DFT code, r²SCAN single point with band energies (2 atoms, 10×10×10 k-mesh, bands at 4 k-points): 6 s on 4 vCPUs (Intel Xeon).", "Our DFT code, r²SCAN DFPT Γ-point phonons, permittivity and Born charges with their ground state (2 atoms, 8×8×8 k-mesh, further k-points of its own for the field's response): 7 s on 4 vCPUs (Intel Xeon).", "pydefect, finite-size charge corrections, 13 runs: 2 to 4 s each on 4 vCPUs (AMD EPYC), summing to 40 s.", "Its runs, timed or not, include those on the perfect crystal, and any on an element, but not those behind its hull of competing phases."]}}